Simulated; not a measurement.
{"formula": "BaZrO3", "space_group": "I4/mcm", "property": "point defect", "of": {"defect": "Cl on O's site", "site": ["O", "4a", 0, 0, 0.25]}, "method": {"name": "HSE06 supercell at one k-point, with the atoms held where r²SCAN left them after a search in PBEsol, and corrected for its size", "program": "VASP 6.6.1, with our DFT code for the band gap and the permittivities, and pydefect 0.10.1 for the correction", "known_error": "Twenty donors' levels were 0.13 eV from measured ones on average, but the eight deeper than 0.1 eV were 0.3 off and the worst 1.2."}, "notes": ["Charges from +1 to −1 were calculated, in a supercell of 60 atoms whose images lie 10.3 Å apart. There, at one mean-value k-point, away from Γ, VASP relaxed seven defect structures with PBEsol, and then, with r²SCAN, the best at each charge that the defect held. A relaxation stops, often at its first step in the second functional, once it is predicted to gain under 4 meV more in the first or 8 meV in the second, and that gain is counted. One that runs out of steps may have up to 50 meV left. The size correction (after Kumagai and Oba) uses a static permittivity of 53. Of two sites it is on the one that is lowest at a charge of +1, by 0.06 eV in PBEsol. Its other charges were started only there, and on another site its levels may differ.", "Only the nearest neighbours are listed, so longer bonds may be left out.", "The remaining notes are on the crystal's structure and ground state.", "The gap in r²SCAN is typically 20 to 30% too narrow, by our tests."], "caution": "Some of these results are doubtful; see the notes after them.", "values": {"host_band_gap_eV": 4.7, "stable_charges": [1, 0], "further_charges_may_be_stable": true, "transition_levels": [{"charges": "+1/0", "above_valence_band_eV": 4.7, "below_conduction_band_eV": 0.0, "kind": "shallow donor"}]}, "structure": {"cell": {"a": 5.946, "c": 8.412}, "sites": [["Ba", "4b", 0, 0.5, 0.25], ["Zr", "4c", 0, 0, 0], ["O", "4a", 0, 0, 0.25], ["O", "8h", 0.2429, 0.7429, 0]], "relaxed_in": "r²SCAN", "starting_structure": "a calculated one from the Materials Project"}, "ground_state": {"method": "r²SCAN", "program": "our DFT code", "energy_above_hull_meV_per_atom": 0, "magnetic_order": "none"}, "notes_on_the_results": {"notes": ["VASP then ran HSE06 on two of the defect's structures and on the perfect cell, with the atoms held. Those are the states that were stable in r²SCAN or might become so, and the hybrid hasn't tested any other charge. The valence-band top is the perfect cell's highest level, moved by r²SCAN's step from its k-point to the true top, and the gap of 4.7 eV is HSE06's by our DFT code.", "As the Fermi level rises through the gap, the defect's charge goes from +1 to 0. (+1/0) is shallow: no deeper state of its electron was found, and a hydrogen-like model with a calculated band mass of 0.65 free-electron masses binds it by under 0.01 eV. No negative state was found to be stable in the gap.", "Counting from the valence-band top, the study from r²SCAN's energies, in the same gap, has (+1/0) shallow, under 0.01 eV from the conduction-band bottom by a hydrogen-like model.", "At a charge of +1, it has 2 Zr at 2.44 Å and 4 Ba at 3.07 to 3.11 Å, where O had 2 Zr at 2.10 Å and 4 Ba at 2.97 Å.", "In HSE06 some of the charge is in a band at a charge of 0, so that state is left out.", "At a charge of −1 the extra electrons spread widely from each of the search's usual starting structures that settled in PBEsol, whose conduction band lies too low. So two distorted starting structures were relaxed again at a k-point where that band lies 0.16 eV higher. None gave a settled structure with those electrons localised in the gap. A DX centre isn't ruled out.", "These further numbers aren't settled. A state at a charge of 0 isn't counted, since some of the charge is in a band. If it is counted, then by HSE06's own states, at +1 and 0, (+1/0) lies 0.19 eV inside the conduction band. The energy of so spread an electron depends on the cell. At its one k-point, the perfect crystal's lowest empty level lies 0.45 eV above the conduction-band bottom, and the electron gains up to 0.15 eV by exchange with itself.", "A shallow level's depth isn't the hybrid's own, since the model takes its mass and permittivity from the study in r²SCAN. HSE06 often makes so wide a gap too narrow, by a few tenths of an eV or, in the widest, by over 2 eV, so levels may lie further from one edge or both than is given, and one just inside the true gap may be missed."]}, "run_times": {"this_property": ["Our DFT code, r²SCAN single point, 2 runs (10 atoms): 7 s (75 k-points) and 11 s (245 k-points) on 4 vCPUs (AMD EPYC).", "Our DFT code, HSE06 single point (10 atoms, 75 k-points): 12 s on 16 vCPUs (AMD EPYC).", "Our DFT code, r²SCAN single point with band energies (10 atoms, 5×5×5 k-mesh, bands at 4 k-points): 5 s on 4 vCPUs (AMD EPYC).", "Our DFT code, r²SCAN DFPT Γ-point phonons, permittivity and Born charges with their ground state (10 atoms, 75 k-points, further k-points of its own for the field's response): 11 s on 16 vCPUs (AMD EPYC).", "pydefect, finite-size charge corrections, 8 runs: 1 to 3 s each on 4 vCPUs, summing to 20 s.", "Its runs, timed or not, include those on the perfect crystal, and the semilocal search for the defect's structures."]}}